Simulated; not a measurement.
{"formula": "CaBiF5", "space_group": "P2_1/c", "property": "spin–orbit splittings at the band edges", "method": {"name": "r²SCAN with spin–orbit coupling", "program": "dft", "known_error": "In our tests on 11 semiconductors with no atom heavier than tellurium, r²SCAN's split-off energies were typically 5% under the measured ones (in Carrier and Wei, arXiv:cond-mat/0403409), while its gaps are usually too narrow, and its spin splittings have had only one test against measurement (Sakano et al., arXiv:1205.3005)."}, "notes": ["The bands, and so the gap, were made self-consistent with spin–orbit coupling, with no atom moved.", "The crystal has an inversion, which with time reversal keeps every level twofold, so no band's spins are split.", "Coordinates of k are in the reciprocal axes of the conventional cell.", "The remaining notes are on the crystal's structure and ground state.", "Without spin–orbit coupling, the gap in r²SCAN of a compound of Pb, Bi or Po can be far wider than the real one, as it is in PbTe and Bi₂Te₃.", "With spin–orbit coupling a gap in r²SCAN is usually too narrow, so it needn't be nearer the real one than the gap without."], "structure": {"cell": {"a": 4.615, "b": 11.413, "c": 7.622, "beta": 91.79}, "sites": [["Ca", "4e", 0.0492, 0.0154, 0.2505], ["Bi", "4e", 0.4474, 0.2459, 0.0343], ["F", "4e", 0.1479, 0.2273, 0.2451], ["F", "4e", 0.1613, 0.0929, 0.525], ["F", "4e", 0.155, 0.094, 0.9789], ["F", "4e", 0.3659, 0.6367, 0.7469], ["F", "4e", 0.3931, 0.6061, 0.2711]], "relaxed_in": "r²SCAN", "starting_structure": "a calculated one from the Alexandria database"}, "values": {"r²SCAN_gap_without_the_coupling_eV": 5.09, "r²SCAN_gap_with_the_coupling_eV": 4.52, "valence_top_at": "Γ", "conduction_bottom_at": "zone-boundary point k = (0.5, 0, 0)", "valence_spin_splitting_meV": 0, "valence_spin_splitting_coefficient_α_eV_Å": 0, "conduction_spin_splitting_meV": 0, "conduction_spin_splitting_coefficient_α_eV_Å": 0}, "ground_state": {"method": "r²SCAN", "program": "dft", "energy_above_hull_meV_per_atom": 39, "magnetic_order": "none"}, "notes_on_the_results": {"notes": ["Without the coupling, neither edge is a threefold level that lies clear of the other bands, so no split-off energy is given."]}, "run_times": {"this_property": ["r²SCAN+SOC single point with band energies (28 atoms, 24 k-points, with a search for the band edges over many further k-points): 39 s on 16 vCPUs (AMD EPYC)."]}}